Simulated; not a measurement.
{"formula": "SrMg2In3", "space_group": "P6_3/mmc", "property": "electric field gradients and quadrupole couplings", "method": {"name": "r²SCAN", "program": "dft", "known_error": "In our tests on 74 crystals, 83 quadrupole couplings of various elements lay typically 10% from the measured ones, and within 25% four times in five, though small ones can be far off."}, "notes": ["The gradients are for atoms at rest. Vzz is the tensor's principal value of largest size. A coupling is the size of eQVzz/h, for the isotope's tabulated quadrupole moment Q (Stone, IAEA, INDC(NDS)-0833, 2021). A site's number counts its element's sites in the structure's order.", "Spin–orbit coupling is left out, which can move the gradients at and beside In. In our tests it moved some heavy elements' by next to nothing, and Bi's in Bi₂Se₃ by over half."], "caution": "Some of these results are doubtful; see the notes after them.", "values": {"sites": {"Sr": {"Vzz_1e21_V_per_m2": -0.54, "asymmetry": 0.0, "isotope": "87Sr", "quadrupole_coupling_size_MHz": 4.0, "highest_NQR_line_MHz": 0.667}, "Mg": {"Vzz_1e21_V_per_m2": 0.97, "asymmetry": 0.0, "isotope": "25Mg", "quadrupole_coupling_size_MHz": 4.65, "highest_NQR_line_MHz": 1.39}, "In1": {"Vzz_1e21_V_per_m2": -2.98, "asymmetry": 0.0, "Vzz_axis": "along c (towards a neighbouring Sr)", "isotope": "115In", "quadrupole_coupling_size_MHz": 55.7, "highest_NQR_line_MHz": 9.29}, "In2": {"Vzz_1e21_V_per_m2": 6.16, "asymmetry": 0.0, "Vzz_axis": "along c (along its bonds to In and Mg)", "isotope": "115In", "quadrupole_coupling_size_MHz": 115, "highest_NQR_line_MHz": 19.2}}}, "structure": {"cell": {"a": 5.152, "c": 13.984}, "sites": [["Sr", "2b", 0, 0, 0.25], ["Mg", "4f", "1/3", "2/3", 0.0861], ["In", "2a", 0, 0, 0], ["In", "4f", "1/3", "2/3", 0.6359]], "relaxed_in": "r²SCAN", "starting_structure": "a calculated one from the Alexandria database"}, "ground_state": {"method": "r²SCAN", "program": "dft", "energy_above_hull_meV_per_atom": 108, "magnetic_order": "none"}, "notes_on_the_results": {"notes": ["By Löwdin's projections, In1's p orbital along the axis of Vzz holds 0.77 electrons, and the two across it 0.77 each on average; In2's p orbital along the axis of Vzz holds 0.77 electrons, and the two across it 0.91 each on average. These counts move charge from anions to cations, so they compare only between sites with like neighbours, and to about 0.03 electron. In our tests an imbalance of under 0.2 electron followed the gradient poorly.", "At Sr and Mg, a coarser mesh of k-points may change the gradient by up to a quarter, or by 0.04 × 10²¹ V/m² where it is small.", "The remaining notes are on the crystal's structure and ground state.", "Started from a learned potential's guess instead, DFT relaxes the crystal into another form, with space group P6_3/mmc and 27.32 Å³ per atom, which is 3 meV per atom lower."]}, "run_times": {"this_property": ["r²SCAN single point with electric field gradients (12 atoms, 735 k-points): 11 s on 16 vCPUs (AMD EPYC).", "r²SCAN single point with electric field gradients (12 atoms, 400 k-points): 32 s on 4 vCPUs (Intel Xeon).", "r²SCAN single point (12 atoms, 400 k-points): 44 s on 4 vCPUs (Intel Xeon).", "Together these used 8.0 vCPU-minutes."]}}